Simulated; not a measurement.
{"formula": "Ti2Ga5", "space_group": "P4/mbm", "property": "magnetic moments under pressure", "method": {"name": "r²SCAN, from cells of slightly less and more volume with the shape and atoms relaxed, at 0 K", "program": "dft", "known_error": "In our tests of r²SCAN on three strongly magnetic metals, the net moment's fall with pressure was within 12% of the measured one in two of them, but three times too small in YFe₂, and in 29 crystals whose d ln m/d ln V was 1 or more, another meta-GGA found no magnetic order in half, and typically differed by a factor of two in the rest."}, "caution": "The crystal's structure or ground state is in some doubt; see the notes after the results.", "values": {"log_moment_slope_with_log_volume": 2.52, "hydrostatic_bulk_modulus_GPa": 103}, "structure": {"cell": {"a": 9.098, "c": 2.782}, "sites": [["Ti", "4g", 0.1807, 0.6807, 0], ["Ga", "2c", 0, 0.5, 0.5], ["Ga", "8j", 0.0608, 0.2079, 0.5]], "relaxed_in": "r²SCAN", "starting_structure": "a calculated one, made by putting other elements into a structure from the Materials Project or the Crystallography Open Database and relaxing it with the learned potential PET-OMat"}, "ground_state": {"method": "r²SCAN", "program": "dft", "energy_above_hull_meV_per_atom": 22, "magnetic_order": "antiferromagnetic", "kind_of_order_is_decided_in_this_method": false}, "notes_on_the_results": {"notes": ["With 2% less and more volume (steps of 0.02 in ln V), and the shape and atoms relaxed, in the same magnetic order, the pressure changes by +2.16 and −1.97 GPa, which is a bulk modulus of 103 GPa. Each 1% of volume changes a by 0.35% and c by 0.30%.", "The integral of the spin density's size, which is 0.19 μB per atom, changes by −5.04% when squeezed and by +5.03% when stretched, so d ln m/d ln V is 2.52.", "The remaining notes are on the crystal's structure and ground state.", "The magnetic order is undecided, since the lowest states are too close to rank with confidence. DFT often gives a metal weak moments that the real one lacks, so this one's may not be real."]}, "run_times": {"this_property": ["r²SCAN relaxation in a fixed cell, 5 runs (14 atoms, 384 k-points, spin-polarised): from 23 s (2 steps) to 2.2 min (4 steps) on 16 vCPUs, summing to 5.1 min."]}}